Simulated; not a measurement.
{"formula": "CaCu2BS4", "space_group": "I-42m", "property": "orbital make-up of the electronic states", "method": {"name": "r²SCAN, with Löwdin's projections of the states", "program": "our DFT code", "known_error": "In our tests on 61 crystals, our DFT code and VASP agreed within 0.05 eV on a centre and 1 point on a share nine times in ten, but another choice of orbitals often changes a share by 10 to 60% of itself, and typically moves a centre by 0.1 eV, or by 0.3 for an early metal's d and 0.7 for a metal's p."}, "notes": ["Our DFT code projects the states on free atoms' orbitals, made orthogonal by Löwdin's method, and our own script averages over energy, so counts and shares are approximate.", "A shell's centre is the mean energy of the middle 80% of its filled states, over all its element's atoms, and its marks are the means around their 10% and 90% points. Its count includes its share of the bonds, so a formally empty shell has one too.", "Energies are from the Fermi level, and states are counted down to −12 eV, or −17 for B 2p and S 3p. A shell may have gaps between its marks, so its centre is a mean and needn't be a level. Weight in a distant band can pull a mark far out, and the centre too.", "Densities of states are of both spins, and are converged to about 5%, except beside narrow peaks and in dips. Those at the Fermi level are averaged over about 0.1 eV, so beside a steep edge they take in its tail.", "The rest of the states lies in shells that aren't named, such as most elements' outer s, or in no orbital, as between the atoms. Most metals' empty p shells aren't projected on, so their neighbours' counts and shares take in part of that weight.", "The empty d shell of Ca is projected on for the shares, and not for the counts.", "The d shell of Ca is wide enough to take in part of the neighbours' states, so its weight at the Fermi level can be too high."], "values": {"filled_shells": {"Cu 3d": {"electrons_per_atom": 9.6, "centre_eV": -2.44, "lower_mark_eV": -4.1, "upper_mark_eV": -1.1}, "B 2p": {"electrons_per_atom": 2.3, "centre_eV": null, "lower_mark_eV": null, "upper_mark_eV": -2.9}, "S 3p": {"electrons_per_atom": 4.8, "centre_eV": -3.74, "lower_mark_eV": -6.6, "upper_mark_eV": -1.0}}, "states_at_the_fermi_level_per_eV_per_atom": 0.48, "mean_states_per_eV_per_atom_in_ranges_from_the_fermi_level": {"−1.5 to 0 eV": 0.54, "−0.3 to 0 eV": 0.41, "0 to 0.3 eV": 0.34, "0 to 1.5 eV": 0.083}, "shares_at_the_fermi_level_percent": {"S 3p": 54, "Cu 3d": 38, "Ca 3d": 2, "B 2p": 1, "the rest": 6}, "states_at_the_fermi_level_per_eV_per_atom_of_its_element": {"Ca 3d": 0.06, "Cu 3d": 0.72, "B 2p": 0.051, "S 3p": 0.52}}, "structure": {"cell": {"a": 6.021, "c": 7.351}, "sites": [["Ca", "2a", 0, 0, 0], ["Cu", "4d", 0, 0.5, 0.25], ["B", "2b", 0, 0, 0.5], ["S", "8i", 0.1864, 0.1864, 0.3531]], "relaxed_in": "r²SCAN", "starting_structure": "a calculated one from the Alexandria database"}, "ground_state": {"method": "r²SCAN", "program": "our DFT code", "energy_above_hull_meV_per_atom": 36, "magnetic_order": "none"}, "notes_on_the_results": {"notes": ["Part of B 2p lies far down, among the s bands, which pull its lower mark down to −13.6 eV, and can pull its centre too, which comes out at −7.76 eV, so neither is given as a value.", "Within 1.5 eV of the Fermi level the density of states, per eV and atom and averaged over about 0.1 eV, is highest (0.88) at −1.40 eV. Within 1.5 eV of the Fermi level it is lowest (0.000) at the upper end of that range."]}, "run_times": {"this_property": ["Our DFT code, r²SCAN single point with density of states, 2 runs (8 atoms, 8×8×8 k-mesh, 16×16×16 k-mesh for the density of states): 26 s each on 16 vCPUs (AMD EPYC).", "Of these, the runs added for the analysis of the shells (methods run: r²SCAN) used 6.9 vCPU-minutes.", "Of these, the runs added for the analysis of the Fermi level (methods run: r²SCAN) used 6.9 vCPU-minutes.", "A calculation may also rest on runs that weren't added for it."]}}